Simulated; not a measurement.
{"formula": "LiBa4Np3O12", "space_group": "Im-3m", "property": "refractive index and optical absorption", "method": {"name": "r²SCAN by independent particles, moved to HSE06's gap, without excitons, local fields, phonons or spin–orbit coupling", "program": "dft", "known_error": "We have no test on magnets, and in our tests on 54 other crystals with direct gaps over 1.2 eV, it missed the refractive index measured below the gap by 3% on average."}, "notes": ["Spin–orbit coupling, which is left out, splits a partly filled f shell, and may change the gap and this spectrum markedly.", "The onsets share the error of HSE06's gap. We have no test on such magnets, and in our tests on four magnetic dioxides of actinides HSE06 missed the measured gap by 0.3 eV on average.", "The remaining notes are on the crystal's structure and ground state.", "A partly filled 5f shell has several states in r²SCAN, and a calculation can end in one that is up to 0.1 eV per atom above the lowest, with another gap and another ranking of the magnetic orders.", "The ground state's moments on neptunium are the spins alone, without the orbital moments that spin–orbit coupling brings. The real moments on neptunium, and their order, may be quite different, or they may vanish.", "r²SCAN puts the filled 5f levels of neptunium too high and the empty ones too low, so the real gap may be much wider than r²SCAN's, as it was by 1.5 to 2 eV in our tests of three dioxides.", "With spin–orbit coupling a gap in r²SCAN is usually too narrow, so it needn't be nearer the real one than the gap without.", "r²SCAN can choose the wrong magnetic order, or give one to a crystal that really has none."], "caution": "Some of these results are doubtful; see the notes after them.", "values": {"refractive_index_at_long_wavelengths": 2.0, "electronic_permittivity": 4.01, "refractive_index_at_589_nm": 2.06, "abbe_number": 18, "onset_of_direct_absorption_at_1_per_μm_eV": 3.06, "onset_of_direct_absorption_at_10_per_μm_eV": 3.25, "direct_absorption_at_589_nm_per_μm": 0, "efficiency_of_an_ideal_solar_cell_0.5_μm_thick_by_direct_absorption_percent": 3.9}, "structure": {"cell": {"a": 8.672}, "sites": [["Li", "2a", 0, 0, 0], ["Ba", "8c", 0.25, 0.25, 0.25], ["Np", "6b", 0, 0.5, 0.5], ["O", "12d", 0.25, 0, 0.5], ["O", "12e", 0.2677, 0, 0]], "relaxed_in": "r²SCAN", "starting_structure": "a calculated one from the Alexandria database"}, "ground_state": {"method": "r²SCAN", "program": "dft", "energy_above_hull_meV_per_atom": 22, "magnetic_order": "antiferromagnetic"}, "notes_on_the_results": {"notes": ["Every transition is moved up by 2.17 eV, which makes the least direct gap 3.06 eV, as in HSE06. That is also its band gap. The calculated cell, of 40 atoms, is nearly 8 copies of a smaller one, whose bands it folds together, so the least direct gap here may be an indirect gap of that smaller cell.", "The transition across r²SCAN's least direct gap is forbidden or nearly so: its Kane energy 2|p|²/m is under 0.01 eV. No transition at that point up to 3.0 eV higher has a mean Kane energy of 1 eV.", "The polarisations' onsets lie close together: their spread, from where one reaches 1 per μm to where all do, is 0.02 eV.", "Up to 10 eV, the mean ε₂, smoothed by 0.1 eV, has peaks of 1.6 at 3.3 eV and 0.41 at 4.3 eV.", "Sunlight (AM1.5G) offers 1.6 mA/cm² above the band gap of 3.06 eV, of which a film 500 nm thick on a mirror, with no reflection at its front, absorbs 1.5. With only the radiative loss of a perfect absorber with that gap, a film's efficiency would be 3.9%. That is as uncertain as the absorption near the edge.", "The shift exceeds the gap that it corrects, so the strength of the absorption near the edge is uncertain. Where that absorption is strong, the index is uncertain too, even at long wavelengths. In a magnet one shift for all transitions is crude, and those within an ion's own shell, which colour many such crystals, are missing. Its magnetic order, with its orbitals, has less symmetry than the given structure, and so adds to any difference between polarisations. Domains, or warmth, would average that part out. With Np, spin–orbit coupling could lower the edge by anything from almost nothing to about 1.2 eV, and no value from this spectrum is corrected for that. If p, d or f levels of Np form a band edge, spin–orbit coupling mixes them, which can brighten a weak or forbidden transition, though not one that parity forbids. r²SCAN misplaces the f levels of Np, so the transitions from or to them are unreliable.", "The order of its spins splits polarisations that the given structure makes alike, so the spread of the onsets is unsure, and the birefringence may owe something to that order.", "The remaining notes are on the crystal's structure and ground state.", "In its magnetic order, a distortion strains the crystal by up to 0.5% and shifts atoms by up to 0.01 Å, which is averaged out in the structure that is given.", "The ground state's band edges weren't searched for again with spin–orbit coupling, so its gap with that may be too wide."]}, "run_times": {"this_property": ["HSE06 single point with band energies, 2 runs (40 atoms, 16 k-points, bands at 4 k-points, spin-polarised): 15 to 24 min each on 32 vCPUs (Intel Xeon).", "PBEsol+U single point, 2 runs (40 atoms, 4 k-points, spin-polarised): 26 to 38 s each on 4 vCPUs (Intel Xeon).", "PBEsol+U search for the lowest filling of the orbitals (40 atoms, 4 k-points, spin-polarised, light settings): 2.3 min on 4 vCPUs (Intel Xeon).", "r²SCAN single point with independent-particle optics, 2 runs (40 atoms, 75 k-points, spin-polarised): 98 s (1 k-point for the optics, 165 empty bands) and 80 min (245 empty bands, k·p interpolation between the k-points) on 16 vCPUs.", "Together these used 43 vCPU-hours."]}}